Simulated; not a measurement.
{"formula": "Cu2MgSiS4", "space_group": "Pmn2_1", "property": "point defect", "of": {"defect": "Al on Si's site"}, "method": {"name": "HSE06 supercell at one k-point, with the atoms held where r²SCAN left them after a search in PBEsol, and corrected for its size", "program": "VASP 6.6.1, with our DFT code for the band gap and the permittivities, and pydefect 0.10.1 for the correction", "known_error": "Only two deep acceptors' levels were checked, which were 0.06 and 0.13 eV deeper than measured."}, "notes": ["Charges from +1 to −1 were calculated, in a supercell of 64 atoms whose images lie 11.7 Å apart. There, at one mean-value k-point, away from Γ, VASP relaxed six defect structures with PBEsol, and then, with r²SCAN, the best at each charge that the defect held. A relaxation stops, often at its first step in the second functional, once it is predicted to gain under 4 meV more in the first or 8 meV in the second, and that gain is counted. One that runs out of steps may have up to 50 meV left. The size correction (after Kumagai and Oba) uses a static permittivity of 7.8 to 8.3 by axis.", "Only the nearest neighbours are listed, so longer bonds may be left out.", "The remaining notes are on the crystal's structure and ground state.", "r²SCAN puts Cu's and Ag's filled d levels too high, so such a compound's gap is typically 0.6 to 1.1 eV too narrow, and can close."], "caution": "Some of these results are doubtful; see the notes after them.", "structure": {"cell": {"a": 7.543, "b": 6.406, "c": 6.17}, "sites": [["Cu", "4b", 0.2479, 0.1766, 0], ["Mg", "2a", 0, 0.3439, 0.4897], ["Si", "2a", 0, 0.678, 0.9919], ["S", "2a", 0, 0.3587, 0.889], ["S", "2a", 0, 0.6953, 0.3389], ["S", "4b", 0.2284, 0.8379, 0.8691]], "relaxed_in": "r²SCAN", "starting_structure": "a measured one from the Crystallography Open Database"}, "values": {"host_band_gap_eV": 3.06, "stable_charges": [0, -1], "transition_levels": [{"charges": "0/-1", "above_valence_band_eV": null, "below_conduction_band_eV": null}]}, "ground_state": {"method": "r²SCAN", "program": "our DFT code", "energy_above_hull_meV_per_atom": 2, "magnetic_order": "none"}, "notes_on_the_results": {"notes": ["VASP then ran HSE06 on two of the defect's structures and on the perfect cell, with the atoms held. Those are the states that were stable in r²SCAN or might become so, and the hybrid hasn't tested any other charge. The valence-band top is the perfect cell's highest level, moved by r²SCAN's step from its k-point to the true top, and the gap of 3.1 eV is HSE06's by our DFT code.", "A carrier is widely spread in the hybrid. In so small a cell its exchange with itself and the size correction then make its level too deep, so that isn't settled. In our tests such acceptors came out 0.15 to 0.35 eV deeper than measured.", "As the Fermi level rises through the gap, the defect's charge goes from 0 to −1. (0/−1) isn't settled, and came out 0.30 eV above the valence-band top and 2.77 eV below the conduction-band bottom. No positive state was found to be stable in the gap.", "Counting from the valence-band top, the study from r²SCAN's energies, in the same gap, has (0/−1) shallow, about 0.21 eV from the valence-band top by a hydrogen-like model.", "At a charge of −1, it has 4 S at 2.23 Å, where Si had 4 S at 2.14 Å. At a charge of 0, with one unpaired electron, it has 4 S at 2.24 Å, where Si had 4 S at 2.14 Å.", "At a charge of 0 a carrier has a wide orbital, which in so small a cell gains up to 0.11 eV too much by exchange with itself, so it may be bound that much less.", "HSE06 often makes so wide a gap too narrow, by a few tenths of an eV or, in the widest, by over 2 eV, so levels may lie further from one edge or both than is given, and one just inside the true gap may be missed."]}, "run_times": {"this_property": ["Our DFT code, r²SCAN single point (16 atoms, 36 k-points): 9 s on 4 vCPUs (AMD EPYC).", "Our DFT code, HSE06 single point with band energies (16 atoms, 36 k-points, bands at 3 k-points): 84 s on 16 vCPUs (AMD EPYC).", "Our DFT code, r²SCAN single point with band energies (16 atoms, 64 k-points, bands at 4 k-points): 11 s on 4 vCPUs (AMD EPYC).", "Our DFT code, r²SCAN DFPT Γ-point phonons, permittivity and Born charges with their ground state (16 atoms, 54 k-points, further k-points of its own for the field's response): 63 s on 16 vCPUs (AMD EPYC).", "pydefect, finite-size charge corrections, 7 runs: 2 to 3 s each on 4 vCPUs, summing to 15 s.", "Its runs, timed or not, include those on the perfect crystal, and the semilocal search for the defect's structures."]}}